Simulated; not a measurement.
{"defect": "In in place of Si", "place": "5.8 Å into the amorphous SiO₂ from interface 2, amorphous InGaZnO₄ over amorphous SiO₂", "stack": "amorphous SiO₂ on amorphous InGaZnO₄", "series": ["In on the Si site of amorphous SiO₂ in a stack of amorphous SiO₂ on amorphous InGaZnO₄, by its depth at interface 2, amorphous InGaZnO₄ over amorphous SiO₂"], "model": "The clean cell has 245 atoms and is 11.0 × 11.0 Å in the plane. It repeats 14 Å of amorphous InGaZnO₄ and 12 Å of amorphous SiO₂, with no vacuum. The periodic stack has 14 Å of amorphous InGaZnO₄ and 12 Å of amorphous SiO₂, with two abrupt interfaces and no hydrogen. Both glasses were melted and quenched together, with walls to keep their cations from mixing, on the learned potential NEP89, and then annealed on the learned potential PET-MAD, while a restraint kept the layers from polarising along the normal. This one was chosen from 8 that r²SCAN relaxed, by their energies, gaps, built-in fields and odd coordinations. r²SCAN aged it by keeping whichever of 644 local disturbances lowered it, and relaxed its atoms and its period at a fixed area. The disorder of so small a cell leaves a built-in field of about 0.6 V/nm in the amorphous SiO₂, in r²SCAN. It is one model of many possible local structures.", "method": "Plane-wave PAW DFT in our DFT code, with waves that fade out about a cutoff of 510 eV and end at 561, the one k-point (¼, ¼, ¼) and 0.01 eV of Gaussian smearing. The meta-GGA r²SCAN and the screened hybrid HSE06 each relaxed all the atoms, at a fixed lattice. The learned potential PET-MAD, which knows no charge, relaxed 48 starts near this site and proposed 15 forms. Rough neutral single points, and then the relaxed states' orbitals, suggested which charges could be stable with the Fermi level between about -0.8 and 4.2 eV on HSE06's scale below. No charge past ±4 was tried, nor past ±2 in a cell that differs from the clean one only by an O atom or an added H. r²SCAN relaxed the likeliest forms, and some that were built by rule, with the charge +3, +2, +1, 0 or −1. In each charge that it held, it also relaxed any new form among the lowest two that another learned potential found from those forms and 32 or more distortions. That search had two rounds, whose starts and forms are counted together, repeats included. The second had more and other distortions, and handed up to twice as many forms to r²SCAN. In the end, in the model of the images, one Gaussian and its dipole were replaced, unless that gave a lower energy, by three Gaussian charges of either sign, at the defect's centre and 4 Å above and below it, which add up to its own and are fitted to the far atoms' potential. The forms were then ranked again. HSE06 relaxed the lowest of them and further starts, with the charge +3, +2, +1, 0 or −1. Each charge's lowest state was then solved again, in every functional, with a free spin and a search for lower electronic states. A charge counts only if it stays at the defect. Its periodic images are removed by this study's own solution of Komsa and Pasquarello's model, with a Gaussian charge and a fitted dipole between layers of calculated permittivity, lined up at the far atoms. As a check, HSE06 relaxed each state again in a cell of twice the area, without that search. A layer's band edges are calculated apart, in the same functional on a k-mesh, and lined up by the potential at its inner atoms. They are the bulk material's, and lack a thin layer's confinement, though a monolayer's are those of the lone sheet. A crystal's have r²SCAN's shift from spin–orbit coupling, which nothing else has, and a glass's lie in the tails of its bands. No energy has vibrations or temperature.", "known_errors": "Against 10 measured levels of dangling bonds at Si and SiC under SiO₂, HSE06 was 0.58 eV off on average (28% of the gap). That failed our check, as it did no better between like cases than predicting no change. On Si its +1/0 levels were on average 0.31 eV too low (28%), and its 0/−1 levels 0.13 eV too high (12%). On SiC those of a C adatom over a second-layer C, which may not be the measured centre, were 2.01 eV too high (62%). Against 46 measured levels of main-group defects in bulk crystals, placed in the middle of such stacks' channels, HSE06 gave a value for 43, and was 0.13 eV off on average (7% of the gap). That missed our marks, but beat predicting no change between like cases. Against 24 measured levels of transition metals placed likewise, HSE06 was 0.18 eV off on average (13% of the gap). That passed our check. Against 9 measured levels in insulators, which are less surely assigned, HSE06 gave a value for 7, and was 0.54 eV off on average (8% of the insulator's calculated gap), mostly too low. That missed our marks, but beat predicting no change between like cases. Against 36 measured valence offsets at insulators, HSE06 was 0.73 eV off on average (36% of their size), mostly too low. That missed our marks, but beat predicting no change between like cases. HSE06's isotropic hyperfine couplings were a median of 22% from 9 measured ones. That missed our marks, but beat predicting no change between like cases. This stack's HSE06 barrier for holes from amorphous InGaZnO₄ into amorphous SiO₂, as a mean over its interfaces, is 0.81 eV (51%) under one laboratory's measurement. A 4×4 k-mesh moved r²SCAN's formation energies of seven defects by up to 0.03 eV (about 1%) in a stack on Si that is 12 Å wide, and a Si vacancy's by 0.18 eV (about 5%) in one of 11 Å. The search for forms had one round unless the method says two, and it can miss a lower one, above all in a glass. After one round, a harder search put some charge over 0.1 eV lower in r²SCAN in 18 of 70 random defects, by 0.55 eV on average (19% of those formation energies) and up to 1.3. After two, a third round did so in 8 of 50 others, by 0.47 eV on average (23% of those formation energies) and up to 1.0. A state with fewer than two unpaired electrons had our DFT code's light search for lower electronic states, and its standard one lowered none of 180 such states. In 139 defects, VASP's r²SCAN levels on the same structures differed by 0.02 eV on average (0.8% of the first layer's HSE06 gap).", "notes": ["In HSE06's charge +2 and +1 the stack's own anions have bonded to each other (O110–O238), which takes two holes. A level that makes such a bond may be the stack's own, and the search reaches it beside only some defects.", "The defect may have further levels in its own layer's wider gap, since a charge whose orbital lies in the bands of amorphous InGaZnO₄ can't be kept on it here."], "conventions": "Edges, levels and orbitals count from each functional's own valence edge of amorphous InGaZnO₄, where that layer comes nearest to the defect. A formation energy has the Fermi level there, and exchanges atoms with tetragonal In and Si. A solid element has its r²SCAN structure, a dense k-mesh, and no spin unless it's Cr, Mn, Fe, Co or Ni. A hybrid's energy for a metal is a doubtful zero, as the program often warned there of an unstable state, and its search lowered Co and Ni by 0.1 to 0.3 eV an atom. Atoms keep their numbers in the clean stack. The near atoms' places count from the defect's centre, with z across the layers. Each is at its periodic image nearest that, so a bond may cross the cell's edge. An IAO charge is an atom's charge in our DFT code's intrinsic atomic orbitals. A distortion includes any shift of whole layers against each other, which so small a cell can exaggerate.", "the_site_in_the_clean_stack_in_HSE06": {"atoms": [{"atom": "Si142", "bonds_angstrom": ["O 1.598", "O 1.604", "O 1.614", "O 1.622"], "bond_angles_degrees": [105.3, 109.2, 109.2, 109.8, 110.0, 113.2], "iao_charge": 1.84}]}, "band_edges_eV": {"HSE06": {"amorphous InGaZnO₄": {"valence": 0.0, "conduction": 2.62}, "amorphous SiO₂": {"valence": -0.77, "conduction": 6.7}}, "HISS": {"amorphous InGaZnO₄": {"valence": 0.0, "conduction": 3.55}, "amorphous SiO₂": {"valence": -0.91, "conduction": 7.63}}, "TASK": {"amorphous InGaZnO₄": {"valence": 0.0, "conduction": 2.47}, "amorphous SiO₂": {"valence": -0.98, "conduction": 7.52}}, "r²SCAN": {"amorphous InGaZnO₄": {"valence": 0.0, "conduction": 1.51}, "amorphous SiO₂": {"valence": -0.77, "conduction": 5.6}}}, "lowest held charges as the Fermi level rises through the gap of amorphous InGaZnO₄": {"HSE06": ["+2", "+1", "−1"], "HISS": ["+2", "+1", "−1"], "TASK": ["+1", "−1"], "r²SCAN": ["+2", "+1", "−1"]}, "charge_transition_levels": [{"charges": "+2/+1", "eV": {"HSE06": 0.94, "HISS": 1.52, "TASK": -0.25, "r²SCAN": 0.01}, "against amorphous InGaZnO₄": {"in the gap": ["HSE06", "HISS", "r²SCAN"], "under the valence edge": ["TASK"]}, "in_HSE06": {"both_charges_can_be_the_lowest": true, "mass_weighted_distortion_angstrom_root_u": 7.6, "note": "The two charges differ in their bonds, so the distortion and any relaxation energy include that rebonding, which may have a barrier.", "from the edges of amorphous InGaZnO₄, eV": {"over_valence": 0.94, "under_conduction": 1.69}, "from the edges of amorphous SiO₂, eV": {"over_valence": 1.71, "under_conduction": 5.76}, "at the fixed atoms of charge +2": {"vertical_level_eV": 2.79, "relaxation_energy_eV": 1.86}, "eV in a cell of twice the area": 1.0}}, {"charges": "+1/0", "eV": {"HSE06": 1.93, "HISS": 2.45, "TASK": 0.86, "r²SCAN": 0.84}, "against amorphous InGaZnO₄": {"in the gap": ["HSE06", "HISS", "TASK", "r²SCAN"]}, "in_HSE06": {"both_charges_can_be_the_lowest": false, "mass_weighted_distortion_angstrom_root_u": 21.2, "note": "The two charges differ in their bonds, so the distortion and any relaxation energy include that rebonding, which may have a barrier.", "from the edges of amorphous InGaZnO₄, eV": {"over_valence": 1.93, "under_conduction": 0.7}, "from the edges of amorphous SiO₂, eV": {"over_valence": 2.7, "under_conduction": 4.77}, "eV in a cell of twice the area": 1.88}}, {"charges": "+1/−1", "eV": {"HSE06": 1.48, "HISS": 1.91, "TASK": 0.43, "r²SCAN": 0.57}, "against amorphous InGaZnO₄": {"in the gap": ["HSE06", "HISS", "TASK", "r²SCAN"]}, "in_HSE06": {"both_charges_can_be_the_lowest": true, "mass_weighted_distortion_angstrom_root_u": 17.2, "note": "The two charges differ in their bonds, so the distortion and any relaxation energy include that rebonding, which may have a barrier.", "from the edges of amorphous InGaZnO₄, eV": {"over_valence": 1.48, "under_conduction": 1.15}, "from the edges of amorphous SiO₂, eV": {"over_valence": 2.25, "under_conduction": 5.22}, "eV in a cell of twice the area": 1.43}}, {"charges": "0/−1", "eV": {"HSE06": 1.03, "HISS": 1.37, "TASK": 0.0, "r²SCAN": 0.31}, "against amorphous InGaZnO₄": {"in the gap": ["HSE06", "HISS", "TASK", "r²SCAN"]}, "in_HSE06": {"both_charges_can_be_the_lowest": false, "mass_weighted_distortion_angstrom_root_u": 11.0, "note": "The two charges differ in their bonds, so the distortion and any relaxation energy include that rebonding, which may have a barrier.", "from the edges of amorphous InGaZnO₄, eV": {"over_valence": 1.03, "under_conduction": 1.6}, "from the edges of amorphous SiO₂, eV": {"over_valence": 1.8, "under_conduction": 5.67}, "at the fixed atoms of charge 0": {"vertical_level_eV": 2.99, "relaxation_energy_eV": 1.96}, "eV in a cell of twice the area": 0.99}}], "U = E(q+1) + E(q−1) − 2E(q), in eV, by q": {"+1": {"HSE06": 0.99, "HISS": 0.93, "TASK": 1.11, "r²SCAN": 0.82}, "0": {"HSE06": -0.9, "HISS": -1.08, "TASK": -0.86, "r²SCAN": -0.53}}, "charge_states": [{"charge": "+2", "formation_energy_eV": {"HSE06": 4.95, "HISS": 4.26, "r²SCAN": 6.56}, "in_HSE06": {"net_spin_moment_mu_B": 1, "atoms": [{"atom": "In246", "bonds_angstrom": {"O84": 1.937, "O139": 1.974, "O101": 2.221, "O238": 2.228, "O190": 2.359}, "iao_charge": 1.42}, {"atom": "O238", "bonds_angstrom": {"O110": 1.306, "In246": 2.228}, "bond_angles_degrees": [98.4], "iao_charge": -0.15, "iao_charge_in_the_clean_stack": -0.92}, {"atom": "O110", "bonds_angstrom": {"O238": 1.306, "Si163": 1.766}, "bond_angles_degrees": [109.4], "iao_charge": -0.22, "iao_charge_in_the_clean_stack": -0.93}, {"atom": "In28", "bonds_angstrom": {"O131": 1.983, "O196": 2.092, "O207": 2.139, "O136": 2.143, "O212": 2.276}, "iao_charge": 1.3, "iao_charge_in_the_clean_stack": 1.3}, {"atom": "O223", "bonds_angstrom": {"Si147": 1.609, "Zn41": 1.904}, "bond_angles_degrees": [104.8], "iao_charge": -1.07, "iao_charge_in_the_clean_stack": -1.01}, {"atom": "In30", "bonds_angstrom": {"O107": 1.992, "O123": 2.047, "O202": 2.066, "O176": 2.068}, "bond_angles_degrees": [88.2, 102.1, 109.0, 112.2, 115.4, 130.1], "iao_charge": 1.32, "iao_charge_in_the_clean_stack": 1.3}, {"atom": "O127", "bonds_angstrom": {"Si171": 1.609, "Si157": 1.643}, "bond_angles_degrees": [152.3], "iao_charge": -0.9, "iao_charge_in_the_clean_stack": -0.91}, {"atom": "Zn54", "bonds_angstrom": {"O62": 1.972, "O205": 2.015, "O224": 2.13, "O108": 2.176}, "bond_angles_degrees": [78.8, 105.9, 107.6, 111.3, 114.9, 135.2], "iao_charge": 1.52, "iao_charge_in_the_clean_stack": 1.52}], "new_bonds_angstrom": {"In28–O212": 2.28, "Zn54–O108": 2.18, "O84–In246": 1.94, "O101–In246": 2.22, "O110–O238": 1.31, "O127–Si171": 1.61, "O139–In246": 1.97, "O190–In246": 2.36, "O238–In246": 2.23}, "broken_bonds_angstrom": {"In28–O223": 2.99, "In30–O127": 3.13, "Zn54–O61": 2.84, "Si171–O238": 3.94}, "largest_move_of_a_host_atom_angstrom": {"within 5 Å": 1.33, "beyond": 0.66}, "hirshfeld_spins": {"O238": 0.55, "O110": 0.4}, "hyperfine_couplings_MHz": [{"atom": "O238", "isotope": "O-17", "isotropic": -51.5, "principal_values": [-253.7, 46.4, 52.8]}, {"atom": "O110", "isotope": "O-17", "isotropic": -44.2, "principal_values": [-198.4, 30.6, 35.1]}, {"atom": "In246", "isotope": "In-115", "isotropic": -71.7, "principal_values": [-75.7, -71.7, -67.7]}, {"atom": "Si163", "isotope": "Si-29", "isotropic": 10.2, "principal_values": [8.2, 11.0, 11.5]}], "localised_orbitals": [{"eV": 1.62, "spin": "down", "filling": 0.0, "share_on_the_near_atoms": 0.95, "largest_shares": {"O238": 0.53, "O110": 0.39}}, {"eV": 3.81, "spin": "up", "filling": 0.0, "share_on_the_near_atoms": 0.88, "largest_shares": {"In246": 0.43, "O190": 0.11, "O238": 0.11, "O139": 0.07}}, {"eV": 3.9, "spin": "down", "filling": 0.0, "share_on_the_near_atoms": 0.87, "largest_shares": {"In246": 0.41, "O238": 0.12, "O190": 0.11, "O139": 0.06}}], "included_correction_for_periodic_images_eV": 0.73, "near_atoms_angstrom": {"In246": [-0.01, 0.79, -0.97], "O238": [0.76, -1.0, 0.11], "O110": [0.36, -0.69, 1.31], "O84": [-1.8, 0.85, -0.24], "O139": [0.92, 1.99, 0.29], "O120": [-0.43, 1.7, 2.62], "Si145": [0.3, 2.73, 1.57], "Si163": [1.49, -1.33, 2.5], "O190": [-0.28, 0.1, -3.21], "Si173": [-3.14, 1.0, 0.57], "O101": [-0.27, 2.36, -2.52], "O186": [2.87, -0.74, 1.98], "O126": [-2.94, 1.0, 2.17], "O182": [-1.03, -2.3, -2.93], "O235": [1.27, -2.88, 2.29], "Si171": [0.04, -1.44, -3.74], "Si162": [-1.19, 1.45, -3.6], "O107": [1.57, 1.54, -5.05], "O127": [-0.04, -1.46, -5.35], "O131": [-2.93, -1.98, -4.69], "In30": [1.22, 0.94, -6.92], "Si157": [0.24, -2.15, -6.81], "Si147": [-1.71, 2.04, -6.69], "O223": [-2.34, 0.62, -7.11], "In28": [-3.14, -2.23, -6.65], "O202": [0.96, -0.97, -7.67], "O176": [-0.27, 2.23, -7.52], "O136": [-1.19, -2.48, -7.5], "O207": [-4.93, -1.09, -6.43], "O123": [2.96, 1.05, -7.99], "O212": [-3.46, -4.48, -6.77], "Zn41": [-2.37, 0.65, -9.02], "O196": [-3.56, -2.26, -8.7], "O205": [-0.44, 4.01, -11.1], "O224": [1.63, 1.2, -12.69], "Zn54": [0.48, 2.99, -12.58], "O62": [1.42, 4.31, 12.61], "O108": [-1.6, 2.79, -13.16]}}, "change of HSE06's formation energy in a cell of twice the area, eV": -0.06}, {"charge": "+1", "formation_energy_eV": {"HSE06": 5.88, "HISS": 5.79, "r²SCAN": 6.57}, "in_HSE06": {"net_spin_moment_mu_B": 0, "atoms": [{"atom": "In246", "bonds_angstrom": {"O84": 1.965, "O139": 1.994, "O238": 2.02, "O101": 2.345}, "bond_angles_degrees": [85.5, 92.0, 99.8, 110.8, 114.4, 145.3], "iao_charge": 1.39}, {"atom": "In28", "bonds_angstrom": {"O131": 1.977, "O196": 2.096, "O207": 2.144, "O136": 2.15, "O212": 2.292}, "iao_charge": 1.3, "iao_charge_in_the_clean_stack": 1.3}, {"atom": "O223", "bonds_angstrom": {"Si147": 1.615, "Zn41": 1.903}, "bond_angles_degrees": [105.3], "iao_charge": -1.07, "iao_charge_in_the_clean_stack": -1.01}, {"atom": "In30", "bonds_angstrom": {"O107": 1.985, "O123": 2.052, "O176": 2.07, "O202": 2.073}, "bond_angles_degrees": [87.5, 102.4, 108.5, 112.6, 115.4, 130.3], "iao_charge": 1.32, "iao_charge_in_the_clean_stack": 1.3}, {"atom": "O127", "bonds_angstrom": {"Si171": 1.619, "Si157": 1.622}, "bond_angles_degrees": [153.3], "iao_charge": -0.91, "iao_charge_in_the_clean_stack": -0.91}, {"atom": "In34", "bonds_angstrom": {"O210": 2.004, "O92": 2.101, "O199": 2.251, "O185": 2.299, "O180": 2.332}, "iao_charge": 1.31, "iao_charge_in_the_clean_stack": 1.3}, {"atom": "O103", "bonds_angstrom": {"Si153": 1.664, "Ga8": 1.866}, "bond_angles_degrees": [149.2], "iao_charge": -0.92, "iao_charge_in_the_clean_stack": -0.88}, {"atom": "Zn54", "bonds_angstrom": {"O62": 1.973, "O205": 2.011, "O224": 2.119, "O108": 2.179}, "bond_angles_degrees": [79.0, 106.6, 107.5, 111.3, 115.0, 134.3], "iao_charge": 1.52, "iao_charge_in_the_clean_stack": 1.52}], "new_bonds_angstrom": {"In28–O212": 2.29, "Zn54–O108": 2.18, "O84–In246": 1.96, "O101–In246": 2.34, "O110–O238": 1.48, "O127–Si171": 1.62, "O139–In246": 1.99, "O238–In246": 2.02}, "broken_bonds_angstrom": {"In28–O223": 2.98, "In30–O127": 3.18, "In34–O103": 2.95, "Zn54–O61": 2.88, "Si171–O238": 3.81}, "largest_move_of_a_host_atom_angstrom": {"within 5 Å": 1.21, "beyond": 0.73}, "localised_orbitals": [{"eV": 0.38, "spin": "both", "filling": 1.0, "share_on_the_near_atoms": 0.98, "largest_shares": {"O238": 0.56, "O110": 0.35}}, {"eV": 5.08, "spin": "both", "filling": 0.0, "share_on_the_near_atoms": 0.66, "largest_shares": {"In246": 0.3, "O238": 0.12, "O101": 0.06, "O190": 0.05}}], "included_correction_for_periodic_images_eV": 0.1, "near_atoms_angstrom": {"In246": [0.07, 0.81, -0.63], "O238": [0.66, -1.02, -0.03], "O110": [0.19, -0.66, 1.33], "O84": [-1.81, 1.22, -0.25], "O139": [0.95, 2.23, 0.46], "Si163": [1.35, -1.23, 2.34], "O120": [-0.48, 1.8, 2.72], "O190": [-0.28, 0.03, -3.32], "O101": [-0.17, 2.26, -2.46], "Si145": [0.29, 2.88, 1.75], "Si173": [-3.15, 1.13, 0.57], "O186": [2.8, -0.65, 1.94], "O235": [1.29, -2.82, 2.2], "O126": [-2.96, 1.03, 2.17], "O182": [-1.01, -2.39, -2.95], "Si162": [-1.12, 1.4, -3.56], "Si171": [0.05, -1.49, -3.75], "O107": [1.64, 1.5, -5.06], "O127": [-0.07, -1.56, -5.37], "O131": [-2.96, -2.1, -4.67], "O210": [1.37, -5.04, 3.54], "O199": [3.28, 3.19, 4.39], "O180": [-0.41, 3.57, 5.58], "In34": [1.6, 4.57, 4.97], "Si153": [-1.72, -4.25, 5.38], "In30": [1.25, 0.89, -6.91], "Si147": [-1.66, 2.01, -6.64], "Si157": [0.25, -2.21, -6.82], "O103": [-0.2, -4.37, 6.05], "O223": [-2.29, 0.59, -7.08], "Ga8": [1.45, -3.58, 6.43], "In28": [-3.09, -2.24, -6.64], "O202": [0.98, -1.02, -7.66], "O176": [-0.23, 2.2, -7.51], "O92": [1.97, 3.64, 6.81], "O136": [-1.16, -2.55, -7.53], "O207": [-4.9, -1.11, -6.44], "O185": [2.83, -4.79, 6.02], "O123": [2.99, 0.98, -8.0], "O212": [-3.42, -4.51, -6.77], "Zn41": [-2.35, 0.63, -8.99], "O196": [-3.54, -2.28, -8.69], "O205": [-0.42, 3.98, -11.1], "O224": [1.62, 1.2, -12.7], "Zn54": [0.48, 2.98, -12.59], "O62": [1.41, 4.31, 12.61], "O108": [-1.61, 2.78, 13.16]}}, "change of HSE06's formation energy in a cell of twice the area, eV": 0.01, "higher_forms_without_the_electronic_search": {"r²SCAN": [{"eV_higher": 1.05, "net_spin_moment_mu_B": 0, "new_bonds_angstrom": {"In28–O212": 2.3, "Zn54–O108": 2.22, "O84–O110": 1.51, "O110–In246": 2.01, "O127–Si171": 1.62, "O139–In246": 1.97, "Si163–O238": 1.59, "O238–In246": 1.97}, "broken_bonds_angstrom": {"In28–O223": 2.91, "In30–O127": 3.13, "Zn54–O61": 2.74, "O110–Si163": 4.77, "Si171–O238": 5.38}}]}}, {"charge": "0", "formation_energy_eV": {"HSE06": 7.81, "HISS": 8.24, "r²SCAN": 7.41}, "in_HSE06": {"net_spin_moment_mu_B": 1, "atoms": [{"atom": "In246", "bonds_angstrom": {"O238": 1.931, "O110": 1.966, "O84": 2.047, "O139": 2.084}, "bond_angles_degrees": [65.4, 105.4, 107.5, 120.0, 121.7, 124.0], "iao_charge": 1.4}, {"atom": "O139", "bonds_angstrom": {"Si145": 1.632, "In246": 2.084}, "bond_angles_degrees": [128.4], "iao_charge": -0.65, "iao_charge_in_the_clean_stack": -0.92}, {"atom": "O84", "bonds_angstrom": {"Si173": 1.62, "In246": 2.047}, "bond_angles_degrees": [136.7], "iao_charge": -0.72, "iao_charge_in_the_clean_stack": -0.93}], "new_bonds_angstrom": {"O84–In246": 2.05, "O110–In246": 1.97, "O139–In246": 2.08, "O238–In246": 1.93}, "largest_move_of_a_host_atom_angstrom": {"within 5 Å": 0.71, "beyond": 0.38}, "hirshfeld_spins": {"O139": 0.5, "O84": 0.39}, "hyperfine_couplings_MHz": [{"atom": "O139", "isotope": "O-17", "isotropic": -62.9, "principal_values": [-241.0, 25.3, 27.1]}, {"atom": "O84", "isotope": "O-17", "isotropic": -72.8, "principal_values": [-213.8, -2.8, -1.8]}, {"atom": "In246", "isotope": "In-115", "isotropic": -133.1, "principal_values": [-139.1, -133.8, -126.3]}, {"atom": "O239", "isotope": "O-17", "isotropic": -15.4, "principal_values": [-27.0, -9.7, -9.5]}], "localised_orbitals": [{"eV": 2.03, "spin": "down", "filling": 0.0, "share_on_the_near_atoms": 0.9, "largest_shares": {"O139": 0.48, "O84": 0.37}}], "included_correction_for_periodic_images_eV": 0.0, "near_atoms_angstrom": {"In246": [0.0, 0.0, 0.0], "O238": [0.92, -0.93, -1.42], "O110": [0.03, -0.73, 1.83], "O84": [-1.77, 1.0, -0.24], "O139": [0.13, 2.07, 0.23], "Si171": [0.28, -1.31, -2.84], "Si163": [1.3, -1.3, 2.57], "Si145": [0.11, 2.94, 1.61], "O186": [2.68, -0.66, 1.95], "Si173": [-3.13, 1.2, 0.61], "O101": [-0.29, 2.32, -2.59], "O120": [-0.46, 2.03, 2.83], "O190": [-0.42, -0.02, -3.51], "O182": [-0.93, -2.38, -2.68], "O126": [-2.88, 1.15, 2.19], "Si162": [-1.18, 1.37, -3.56], "O235": [1.33, -2.9, 2.41]}}, "change of HSE06's formation energy in a cell of twice the area, eV": -0.03}, {"charge": "−1", "formation_energy_eV": {"HSE06": 8.84, "HISS": 9.61, "r²SCAN": 7.72}, "in_HSE06": {"net_spin_moment_mu_B": 0, "atoms": [{"atom": "In246", "bonds_angstrom": {"O238": 1.969, "O84": 2.0, "O110": 2.02, "O139": 2.025}, "bond_angles_degrees": [97.0, 102.6, 103.0, 105.3, 122.1, 123.9], "iao_charge": 1.35}, {"atom": "In34", "bonds_angstrom": {"O210": 1.999, "O92": 2.112, "O199": 2.304, "O180": 2.335, "O185": 2.341, "O239": 2.499}, "iao_charge": 1.3, "iao_charge_in_the_clean_stack": 1.3}, {"atom": "O103", "bonds_angstrom": {"Si153": 1.658, "Ga8": 1.856}, "bond_angles_degrees": [151.4], "iao_charge": -0.9, "iao_charge_in_the_clean_stack": -0.88}], "new_bonds_angstrom": {"In34–O239": 2.5, "O84–In246": 2.0, "O110–In246": 2.02, "O139–In246": 2.03, "O238–In246": 1.97}, "broken_bonds_angstrom": {"In34–O103": 2.79}, "largest_move_of_a_host_atom_angstrom": {"within 5 Å": 0.9, "beyond": 0.53}, "included_correction_for_periodic_images_eV": 0.18, "near_atoms_angstrom": {"In246": [0.04, 0.46, -0.03], "O238": [0.84, -0.76, -1.35], "O110": [-0.05, -0.6, 1.69], "O84": [-1.82, 1.17, -0.22], "O139": [0.9, 2.19, 0.57], "Si163": [1.19, -1.2, 2.44], "Si171": [0.27, -1.25, -2.74], "O186": [2.62, -0.53, 1.98], "Si173": [-3.16, 1.15, 0.59], "Si145": [0.28, 2.94, 1.81], "O120": [-0.53, 1.94, 2.83], "O101": [-0.27, 2.31, -2.58], "O190": [-0.41, -0.03, -3.55], "O182": [-0.92, -2.35, -2.65], "O235": [1.27, -2.78, 2.14], "O126": [-2.99, 1.05, 2.2], "Si162": [-1.17, 1.37, -3.57], "O239": [1.55, 3.45, 2.73], "O210": [1.39, -4.99, 3.47], "O199": [3.28, 3.25, 4.45], "O180": [-0.48, 3.58, 5.56], "In34": [1.5, 4.64, 4.93], "Si153": [-1.71, -4.21, 5.36], "O103": [-0.15, -4.34, 5.92], "Ga8": [1.45, -3.59, 6.47], "O92": [1.85, 3.72, 6.8], "O185": [2.84, -4.77, 6.01]}}, "change of HSE06's formation energy in a cell of twice the area, eV": -0.08}], "to_add_to_HSE06's_formation_energies_eV": {"with Si from amorphous SiO₂ that is in equilibrium with the element O": -8.58}, "HSE06's levels beyond that range, without the electronic search, eV": {"+3/+2": -1.65}, "charges_tried_and_not_held": {"r²SCAN": {"+3": "a hole lay in the stack's own filled states, wholly or in part"}}, "agreement_of_the_functionals": {"formation_energies_of_one_sign": "4 of 4"}, "run_times": ["r²SCAN relaxation in our DFT code, 23 runs (245 atoms): 102 to 1,125 s each on 16 vCPUs (AMD EPYC, AMD EPYC 9755, Intel Xeon, Intel Xeon 6975P-C).", "search of the defect's forms with the learned potential PET-MAD, 2 runs (245 atoms): 269 to 383 s each on 16 vCPUs (AMD EPYC).", "r²SCAN single point with a search for lower states in our DFT code, 5 runs (245 atoms): 126 to 463 s each on 16 vCPUs (AMD EPYC, Intel Xeon).", "r²SCAN rough single points on the proposed forms in our DFT code, 3 runs (245 atoms): 118 to 209 s each on 16 vCPUs (AMD EPYC, AMD EPYC 9755, Intel Xeon 6975P-C).", "relaxations with a learned potential, and not DFT, 6 runs (245 atoms): 6 to 26 s each on one shared H100.", "HSE06 relaxation in our DFT code (245 atoms): 22 s on one H200.", "HSE06 single point with a search for lower states in our DFT code (245 atoms): 39 s on one H200.", "HSE06 relaxation in our DFT code, 2 runs (245 atoms): 731 to 829 s each on 32 vCPUs (AMD EPYC).", "HSE06 relaxation in our DFT code, 3 runs (245 atoms): 523 to 4,550 s each on 16 vCPUs (AMD EPYC, AMD EPYC 9755, Intel Xeon 6975P-C).", "HSE06 single point with a search for lower states in our DFT code, 8 runs (245 atoms): 717 to 3,785 s each on 32 vCPUs (AMD EPYC, Intel Xeon).", "HISS single point with a search for lower states in our DFT code, 4 runs (245 atoms): 814 to 1,405 s each on 32 vCPUs (AMD EPYC).", "HISS single point with a search for lower states in our DFT code (245 atoms): 61 s on one H200.", "TASK single point with a search for lower states in our DFT code, 5 runs (245 atoms): 119 to 340 s each on 16 vCPUs (AMD EPYC, Intel Xeon, Intel Xeon 6975P-C).", "HSE06 relaxation in our DFT code, 5 runs (490 atoms): 27 to 92 s each on one H100."]}